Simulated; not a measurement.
{"formula": "Y2Pd9Pt", "space_group": "P4/mmm", "property": "Bader charges", "method": {"name": "r²SCAN, with Bader's analysis of the density", "program": "our DFT code", "known_error": "In our tests on over 100 crystals, our DFT code's and VASP's mean charges of an element differed by 0.01 e in the median, and by about 0.3 e at most, in perchlorates, where our DFT code's match a calculation with all the electrons."}, "notes": ["Sites are numbered by element in the order of the structure's list, and are given only where an element's atoms differ by 0.05 e or more.", "A Bader charge is not an oxidation state: in a salt it's usually smaller, and in an alloy it also counts how the atoms share the space.", "Our own script averages the atoms' charges, and gives any maximum of the density on a bond between two like atoms of a non-metal or metalloid to those atoms.", "Electrons between the atoms, as in an electride, count as an atom's unless the density has a maximum there.", "The values leave out spin–orbit coupling."], "values": {"mean_charges_e": {"Y": 1.73, "Pd": -0.36, "Pt": -0.25}, "charges_of_unlike_sites_e": {"Pd1": 0.03, "Pd2": -0.54, "Pd3": -0.56, "Pd4": -0.26}, "mean_basin_volumes_Å3": {"Y": 13.0, "Pd": 17.1, "Pt": 17.6}}, "structure": {"cell": {"a": 4.031, "c": 12.137}, "sites": [["Y", "2g", 0, 0, 0.3283], ["Pd", "1c", 0.5, 0.5, 0], ["Pd", "2e", 0, 0.5, 0.5], ["Pd", "2h", 0.5, 0.5, 0.329], ["Pd", "4i", 0, 0.5, 0.1583], ["Pt", "1a", 0, 0, 0]], "relaxed_in": "r²SCAN", "starting_structure": "a calculated one from the Alexandria database"}, "ground_state": {"method": "r²SCAN", "program": "our DFT code", "energy_above_hull_meV_per_atom": 38, "magnetic_order": "none"}, "run_times": {"this_property": ["Our DFT code, r²SCAN single point with Bader charges (12 atoms, 432 k-points): 18 s on 4 vCPUs (AMD EPYC)."]}}